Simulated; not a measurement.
{"formula": "LiEuPd2As2", "space_group": "P-3m1", "property": "altermagnetism and spin splitting", "method": {"name": "r²SCAN", "program": "dft", "known_error": "Its classing of a given order agreed with a second analysis for all 137 antiferromagnets in our tests, so it is as sure as the calculated order and structure."}, "notes": ["These values belong to the calculated collinear order, which may well not be the real one, and another order would have others.", "The remaining notes are on the crystal's structure and ground state.", "r²SCAN puts Eu's filled 4f levels too high, which narrows the gap of a compound of divalent Eu or closes it, and its volume can be 5% too small. It also binds trivalent Eu too weakly, by about 0.6 eV for each Eu atom beyond its usual error, in our test against measurement.", "r²SCAN can choose the wrong magnetic order in a metal."], "values": {"is_altermagnet": false, "largest_spin_moment_within_a_sphere_μB": 6.72}, "structure": {"cell": {"a": 4.285, "c": 6.881}, "sites": [["Li", "1a", 0, 0, 0], ["Eu", "1b", 0, 0, 0.5], ["Pd", "2d", "1/3", "2/3", 0.1577], ["As", "2d", "1/3", "2/3", 0.7754]], "relaxed_in": "r²SCAN", "starting_structure": "a calculated one from the Alexandria database"}, "ground_state": {"method": "r²SCAN", "program": "dft", "energy_above_hull_meV_per_atom": 0, "magnetic_order": "antiferromagnetic"}, "notes_on_the_results": {"notes": ["In the calculated order, spins are parallel out to 4.29 Å, and opposed in all of the Eu–Eu pairs at 6.88 Å and in none at 7.42 Å. The real crystal's pattern can be another.", "It isn't an altermagnet, since a translation takes one spin's atoms to the other's, which makes the two spins' bands the same at every k-point. None of the orders that were searched is one."]}}